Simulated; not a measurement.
{"formula": "YFeF6", "space_group": "R-3", "property": "band gap and magnetic moments under pressure", "method": {"name": "r²SCAN+U (U = 2.5 eV on Fe), from cells of slightly less and more volume with the shape and atoms relaxed, at 0 K", "program": "dft", "known_error": "In our tests of r²SCAN on nine mostly stiff crystals without moments, the gap's dE/d ln V was on average 1.0 eV from the measured one and its dE/dP 7 meV per GPa, though a soft crystal's error per GPa can be many times that, and those tests say nothing of a magnet's slopes."}, "notes": ["The remaining notes are on the crystal's structure and ground state.", "In our tests on five chlorides and bromides, the gap in r²SCAN with a U was up to 1.5 eV too narrow. We have tested no fluoride, whose gap may be several eV too narrow.", "r²SCAN+U can choose the wrong magnetic order, or give one to a crystal that really has none."], "caution": "Some of these results are doubtful; see the notes after them.", "values": {"gap_slope_with_pressure_meV_per_GPa": -125, "gap_slope_with_log_volume_eV": 0.74, "least_direct_gap_slope_with_log_volume_eV": 0.78, "log_moment_slope_with_log_volume": 0.0, "hydrostatic_bulk_modulus_GPa": 5.9}, "structure": {"cell": {"a": 5.543, "c": 14.29}, "sites": [["Y", "3a", 0, 0, 0], ["Fe", "3b", 0, 0, 0.5], ["F", "18f", 0.0215, 0.4204, 0.2452]], "relaxed_in": "r²SCAN+U (U = 2.5 eV on Fe)", "starting_structure": "a calculated one, made by putting other elements into a structure from the Materials Project or the Crystallography Open Database and relaxing it with the learned potential PET-OMat"}, "ground_state": {"method": "r²SCAN+U", "program": "dft", "energy_above_hull_meV_per_atom": 57, "band_gap_eV": 4.26, "magnetic_order": "antiferromagnetic"}, "notes_on_the_results": {"notes": ["With 2% less and more volume (steps of 0.02 in ln V), and the shape and atoms relaxed, in the same magnetic order, the pressure changes by +0.12 and −0.12 GPa, which is a bulk modulus of 5.9 GPa. Each 1% of volume changes a by 0.54% and c by −0.09%.", "The r²SCAN+U gap changes by −15 meV when squeezed and by +14 meV when stretched, so dE/d ln V is 0.74 eV and dE/dP is −124.8 meV per GPa.", "The least direct gap changes by −15 meV when squeezed and by +16 meV when stretched, so its dE/d ln V is 0.78 eV and its dE/dP is −132.0 meV per GPa.", "The integral of the spin density's size, which is 0.63 μB per atom, changes by +0.01% when squeezed and by −0.01% when stretched, so d ln m/d ln V is 0.00.", "Its elastic constants give a hydrostatic bulk modulus of 5.1 GPa instead, so the modulus and any slopes are rough.", "A slope of under 1 eV in the volume is within the method's error, so even its sign is unsure."]}, "run_times": {"this_property": ["r²SCAN+U relaxation in a fixed cell, 5 runs (16 atoms, 196 k-points, spin-polarised): from 10 s (1 step) to 38 s (4 steps) on 16 vCPUs, summing to 2.5 min.", "r²SCAN+U single point with band energies, 3 runs (16 atoms, 196 k-points, spin-polarised): from 10 s (bands at 44 k-points) to 25 s (bands at 42 k-points) on 16 vCPUs, summing to 58 s.", "Together these used 55 vCPU-minutes."]}}